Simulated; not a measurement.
{"series": "Permittivity and gap: perovskite SrZrO₃ with 1 Y for Zr and 1 M for Zr in 8 formula units, in the lowest arrangement found, stress-free", "what_changes": "M", "about": "These values are gathered from the members' own records, and the series may have further members that aren't given here. A pair of members is compared in the methods that have both. The methods disagree on it if two put it in opposite orders, each by more than any stated margin, and it's otherwise too close to tell if one is within that margin. Signs are counted likewise. A percentage is null where the mean size is within the margin. Agreement between methods doesn't show that they're right.", "quantities": [{"quantity": "1000 over the mean static permittivity", "methods_and_checks": ["DFT in VASP at 0 K, in small ordered cells, from structures that the learned potential PET-MAD proposed. Each functional has its own relaxations. A ferroelectric cell's permittivity is that of one frozen domain. So a dopant or strain that makes it more polar can lower it here, and yet raise it at room temperature, by bringing the Curie point nearer. No such permittivity has a check against measurements. Of the checks against measurements that bear on such cells, r²SCAN+rVV10 passed 2 and missed 1, as the members' records say. It missed the check of changes with doping and alloying. A doped cell is one arrangement in one shape of cell, either of which can decide the sign of a change."], "members": [{"member": "Nb", "note": "As the cell repeats, its added Nb and Y atoms form endless rows of sites under 4 Å apart.", "r²SCAN+rVV10": 19.6, "PBEsol": 17.2, "LDA": 23.4}, {"member": "Ta", "note": "As the cell repeats, its added Ta and Y atoms form endless rows of sites under 4 Å apart.", "r²SCAN+rVV10": 25.4, "PBEsol": 23.0, "LDA": 27.1}], "agreement": {"margin": 0.4, "all methods": {"on_each_member's_sign": {"agree": 2, "disagree": 0}, "on_each_pair's_order": {"agree": 1, "disagree": 0}}, "PBEsol against r²SCAN+rVV10": {"on_each_member's_sign": {"agree": 2, "disagree": 0}, "on_each_pair's_order": {"agree": 1, "disagree": 0}, "mean_difference": -2.4, "mean_absolute_difference_as_percent_of_the_mean_size": 10.7, "mean_absolute_difference_in_changes_between_members_as_percent_of_their_mean_size": 0.0}, "LDA against r²SCAN+rVV10": {"on_each_member's_sign": {"agree": 2, "disagree": 0}, "on_each_pair's_order": {"agree": 1, "disagree": 0}, "mean_difference": 2.75, "mean_absolute_difference_as_percent_of_the_mean_size": 12.2, "mean_absolute_difference_in_changes_between_members_as_percent_of_their_mean_size": 36.2}}}, {"quantity": "the permittivity between fields of ±1 MV/cm along the most polarisable axis", "methods_and_checks": ["DFT in VASP at 0 K, in small ordered cells, from structures that the learned potential PET-MAD proposed. Each functional has its own relaxations. For such cells it has no check against measurements. A doped cell is one arrangement in one shape of cell, either of which can decide the sign of a change."], "members": [{"member": "Nb", "note": "As the cell repeats, its added Nb and Y atoms form endless rows of sites under 4 Å apart.", "r²SCAN+rVV10": 56.6, "PBEsol": 63.0, "LDA": 48.8}, {"member": "Ta", "note": "As the cell repeats, its added Ta and Y atoms form endless rows of sites under 4 Å apart.", "r²SCAN+rVV10": 44.2, "PBEsol": 50.0, "LDA": 41.8}], "agreement": {"margin": 1.5, "all methods": {"on_each_member's_sign": {"agree": 2, "disagree": 0}, "on_each_pair's_order": {"agree": 1, "disagree": 0}}, "PBEsol against r²SCAN+rVV10": {"on_each_member's_sign": {"agree": 2, "disagree": 0}, "on_each_pair's_order": {"agree": 1, "disagree": 0}, "mean_difference": 6.1, "mean_absolute_difference_as_percent_of_the_mean_size": 12.1, "mean_absolute_difference_in_changes_between_members_as_percent_of_their_mean_size": 4.8}, "LDA against r²SCAN+rVV10": {"on_each_member's_sign": {"agree": 2, "disagree": 0}, "on_each_pair's_order": {"agree": 1, "disagree": 0}, "mean_difference": -5.1, "mean_absolute_difference_as_percent_of_the_mean_size": 10.1, "mean_absolute_difference_in_changes_between_members_as_percent_of_their_mean_size": 43.5}}}, {"quantity": "the gap, in eV", "methods_and_checks": ["DFT in VASP at 0 K, in small ordered cells, from structures that the learned potential PET-MAD proposed. Each functional has its own relaxations, but for the hybrids and any G₀W₀, which are on the r²SCAN+rVV10 structures. Of the checks against measurements that bear on such cells, HSE06 passed 1 and missed none, as the members' records say. A doped cell is one arrangement in one shape of cell, either of which can decide the sign of a change."], "members": [{"member": "Nb", "note": "As the cell repeats, its added Nb and Y atoms form endless rows of sites under 4 Å apart.", "r²SCAN+rVV10": 3.29, "PBEsol": 2.83, "LDA": 2.81, "HSE06": 4.39, "dielectric-dependent hybrid": 4.8}, {"member": "Ta", "note": "As the cell repeats, its added Ta and Y atoms form endless rows of sites under 4 Å apart.", "r²SCAN+rVV10": 3.65, "PBEsol": 3.13, "LDA": 3.09, "HSE06": 4.75, "dielectric-dependent hybrid": 5.19}], "agreement": {"margin": 0.02, "all methods": {"on_each_member's_sign": {"agree": 2, "disagree": 0}, "on_each_pair's_order": {"agree": 1, "disagree": 0}}, "PBEsol against r²SCAN+rVV10": {"on_each_member's_sign": {"agree": 2, "disagree": 0}, "on_each_pair's_order": {"agree": 1, "disagree": 0}, "mean_difference": -0.49, "mean_absolute_difference_as_percent_of_the_mean_size": 14.1, "mean_absolute_difference_in_changes_between_members_as_percent_of_their_mean_size": 16.7}, "LDA against r²SCAN+rVV10": {"on_each_member's_sign": {"agree": 2, "disagree": 0}, "on_each_pair's_order": {"agree": 1, "disagree": 0}, "mean_difference": -0.52, "mean_absolute_difference_as_percent_of_the_mean_size": 15.0, "mean_absolute_difference_in_changes_between_members_as_percent_of_their_mean_size": 22.2}, "HSE06 against r²SCAN+rVV10": {"on_each_member's_sign": {"agree": 2, "disagree": 0}, "on_each_pair's_order": {"agree": 1, "disagree": 0}, "mean_difference": 1.1, "mean_absolute_difference_as_percent_of_the_mean_size": 31.7, "mean_absolute_difference_in_changes_between_members_as_percent_of_their_mean_size": 0.0}, "dielectric-dependent hybrid against r²SCAN+rVV10": {"on_each_member's_sign": {"agree": 2, "disagree": 0}, "on_each_pair's_order": {"agree": 1, "disagree": 0}, "mean_difference": 1.53, "mean_absolute_difference_as_percent_of_the_mean_size": 43.9, "mean_absolute_difference_in_changes_between_members_as_percent_of_their_mean_size": 8.3}}}]}